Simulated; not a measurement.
{"formula": "MnZnB", "space_group": "Cmcm", "property": "magnetic ordering temperature, exchange couplings and magnons", "method": {"name": "r²SCAN linear response, with a classical Monte Carlo", "program": "The DFT code and UppASD 6.0.2"}, "notes": ["The spins are turned slightly, with all the electrons free to relax, and the energy is mapped on E = −Σ J e·e over pairs of unit vectors, so a positive J favours parallel spins.", "The model leaves out anisotropy, which can hold a collinear order against a small gain.", "The Curie–Weiss temperature is much rougher than an ordering temperature, and can have the wrong sign where couplings compete.", "A coupling's neighbours are the number of such pairs that an atom of its first site has, on average.", "The remaining notes are on the crystal's structure and ground state.", "r²SCAN can give a metal moments that are too large, or that the real one lacks, and can choose the wrong order."], "caution": "Some of these results are doubtful; see the notes after them.", "values": {"neel_temperature_K": null, "mean_field_temperature_K": null, "curie_weiss_temperature_K": -1340, "model_keeps_the_order": false, "magnon_bandwidth_meV": null, "mean_spins_with_what_they_induce_μB": {"Mn": 2.96}, "chief_couplings": [{"pair": "Mn–Mn", "distance_Å": 2.73, "neighbours": 2, "spins": "parallel", "J_meV": 33.9}, {"pair": "Mn–Mn", "distance_Å": 2.99, "neighbours": 2, "spins": "parallel", "J_meV": 15.2}, {"pair": "Mn–Mn", "distance_Å": 3.04, "neighbours": 2, "spins": "opposed", "J_meV": -9.9}, {"pair": "Mn–Mn", "distance_Å": 4.08, "neighbours": 4, "spins": "opposed", "J_meV": -15.5}, {"pair": "Mn–Mn", "distance_Å": 4.27, "neighbours": 4, "spins": "opposed", "J_meV": -23.9}, {"pair": "Mn–Mn", "distance_Å": 5.16, "neighbours": 4, "spins": "half opposed", "J_meV": -31.0}]}, "structure": {"cell": {"a": 3.038, "b": 13.952, "c": 2.994}, "sites": [["Mn", "4c", 0, 0.0818, 0.25], ["Zn", "4c", 0, 0.3022, 0.25], ["B", "4c", 0, 0.4663, 0.25]], "relaxed_in": "r²SCAN", "starting_structure": "a calculated one from the Alexandria database"}, "ground_state": {"method": "r²SCAN", "program": "dft", "energy_above_hull_meV_per_atom": 93, "magnetic_order": "antiferromagnetic"}, "notes_on_the_results": {"notes": ["With all its spins parallel, the crystal lies 111 meV per spin above this order in r²SCAN, which is far less than in the model. So its spins don't follow the model, and none of these values can be relied on.", "In this calculation it is a metal.", "All of one atom's couplings add up to: Mn +250 meV. In such a sum each counts as positive where it favours this order. The model fades them out between 12 and 24 Å, and each sum is of the faded ones, though the chief couplings are given whole. In the model, parallel spins lie 299 meV per spin above this order, with the structure held.", "Cooled in UppASD, the model ends in a spiral or canted state, 14 meV per spin below this order. That gain is 10.1% of the cooled state's energy. In that state the Mn–Mn pairs at 5.16 Å that are parallel in this order have a mean cosine of −0.31, and the Mn–Mn pairs at 5.16 Å that are opposed in this order have a mean cosine of −0.31.", "In a classical Monte Carlo (UppASD) the cooled state orders at 763 K, against 1070 K in mean field. Since that state isn't the collinear order that was calculated, neither of its temperatures is given as a value. Couplings from small turns may not hold so far from the calculated order, so they suggest only that turning some spins would lower it.", "The response is on a k-mesh of 720 points, with a smearing of 0.1 eV.", "A metal's distant couplings converge slowly. In our test on 142 metals of up to 16 atoms, by the force theorem, a k-mesh 1.5 times as fine, with the couplings faded out by 36 Å, changed the mean-field temperature by a median 1%. It changed those stiffnesses and magnon speeds that we would give as values by a median 3%, and one in ten by over 14%, and it reversed the order's stability against small turns in 9 of the metals."]}, "run_times": {"this_property": ["r²SCAN single point (12 atoms, 120 k-points, spin-polarised, light settings): 13 s on 4 vCPUs (Intel Xeon).", "r²SCAN single point with exchange couplings (12 atoms, 720 k-points, spin-polarised): 17 min on 16 vCPUs (Intel Xeon).", "UppASD, classical Heisenberg Monte Carlo temperature scan with the model's ground state (4 spins and 3,652 couplings per cell, supercells of some thousands of spins): 19 min on 4 vCPUs (AMD EPYC).", "Together these used 5.8 vCPU-hours."]}}